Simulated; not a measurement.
{"formula": "Tl2TeO3", "space_group": "P2_1/c", "property": "Bader charges", "method": {"name": "r²SCAN+rVV10, with Bader's analysis of the density", "program": "our DFT code", "known_error": "In our tests on over 100 crystals, our DFT code's and VASP's mean charges of an element differed by 0.01 e in the median, and by about 0.3 e at most, in perchlorates, where our DFT code's match a calculation with all the electrons."}, "notes": ["A Bader charge is not an oxidation state: in a salt it's usually smaller, and in an alloy it also counts how the atoms share the space.", "Our own script averages the atoms' charges, and gives any maximum of the density on a bond between two like atoms of a non-metal or metalloid to those atoms.", "The values leave out spin–orbit coupling.", "The remaining notes are on the crystal's structure and ground state.", "The gap in r²SCAN+rVV10 is typically 20 to 30% too narrow, by our tests."], "values": {"mean_charges_e": {"Tl": 0.71, "Te": 2.26, "O": -1.23}, "mean_basin_volumes_Å3": {"Tl": 27.1, "Te": 19.2, "O": 14.9}}, "structure": {"cell": {"a": 8.877, "b": 4.824, "c": 11.693, "beta": 109.48}, "sites": [["Tl", "4e", 0.0044, 0.2348, 0.3854], ["Tl", "4e", 0.3079, 0.2305, 0.1884], ["Te", "4e", 0.3339, 0.7494, 0.4291], ["O", "4e", 0.1142, 0.7006, 0.3424], ["O", "4e", 0.3312, 0.1384, 0.4265], ["O", "4e", 0.4078, 0.6956, 0.2976]], "relaxed_in": "r²SCAN+rVV10", "starting_structure": "a calculated one from the Materials Cloud three-dimensional crystals database, as copied in the data set Massive Atomic Diversity"}, "ground_state": {"method": "r²SCAN+rVV10", "program": "our DFT code", "energy_above_hull_meV_per_atom": 0, "magnetic_order": "none"}, "run_times": {"this_property": ["Our DFT code, r²SCAN+rVV10 single point with Bader charges (24 atoms, 96 k-points): 46 s on 16 vCPUs (Intel Xeon)."]}}